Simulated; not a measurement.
{"formula": "ZnSnSbAs", "space_group": "Cc", "property": "point defect", "of": {"defect": "As on Sb's site"}, "method": {"name": "DD-RSH-CAM supercell at one k-point, with the atoms held where r²SCAN+rVV10 left them after a search in PBEsol, and corrected for its size", "program": "VASP 6.6.1, with our DFT code for the band gap and the permittivities, and pydefect 0.10.1 for the correction"}, "notes": ["Those differ slightly, which adds to the error of any difference between the runs, and can by itself fail a check.", "An electron that might trap itself beside it wasn't sought. Only the nearest neighbours are listed, so longer bonds may be left out.", "The remaining notes are on the crystal's structure and ground state.", "The ground state's two gaps alone don't show whether spin–orbit coupling has inverted the bands.", "With spin–orbit coupling a gap in r²SCAN+rVV10 is usually too narrow, unless the bands are inverted, so it needn't be nearer the real one than the gap without."], "caution": "Some of these results are doubtful; see the notes after them.", "values": {"host_band_gap_eV": 0.59, "stable_charges": [0], "transition_levels": []}, "structure": {"cell": {"a": 8.575, "b": 8.574, "c": 7.418, "beta": 125.18}, "sites": [["Zn", "4a", 0, 0.1393, 0], ["Sn", "4a", 0.025, 0.3851, 0.5], ["Sb", "4a", 0.1249, 0.1114, 0.7507], ["As", "4a", 0.1498, 0.3632, 0.2494]], "relaxed_in": "r²SCAN+rVV10", "starting_structure": "a calculated one from the Open Quantum Materials Database"}, "ground_state": {"method": "r²SCAN+rVV10", "program": "our DFT code", "energy_above_hull_meV_per_atom": 12, "magnetic_order": "none"}, "notes_on_the_results": {"notes": ["Charges from +2 to −2 were calculated, in a supercell of 48 atoms whose images lie 11.3 Å apart. There, at one mean-value k-point, away from Γ, VASP relaxed 13 defect structures with PBEsol, and then, with r²SCAN+rVV10, the best at each charge that the defect held. A relaxation stops, often at its first step in the second functional, once it is predicted to gain under 4 meV more in the first or 8 meV in the second, and that gain is counted. One that runs out of steps may have up to 50 meV left. The size correction (after Kumagai and Oba) uses a static permittivity of 14.4 to 17.0 by axis, from our DFT code's perturbation theory with r²SCAN. That functional gives this crystal a direct gap of only 0.19 eV, so the permittivity is a rough one, from a coarse k-mesh that avoids the points of high symmetry.", "VASP then ran DD-RSH-CAM on one of the defect's structures and on the perfect cell, with the atoms held. Those are the states that were stable in r²SCAN or might become so, and the hybrid hasn't tested any other charge. The valence-band top is the perfect cell's highest level, moved by r²SCAN's step from its k-point to the true top, and the gap of 0.6 eV is DD-RSH-CAM's by our DFT code. These values leave out spin–orbit coupling, which narrows the ground state's gap by 0.11 eV. DD-RSH-CAM's share of exact exchange falls from 100% at short range to 6% at long range, which is the inverse of the crystal's electronic permittivity, and is half way between at 0.4 Å.", "The defect is neutral at every Fermi level, with no level found in the gap. No positive state was found to be stable in the gap. No negative state was found to be stable in the gap.", "Counting from the valence-band top, the study from r²SCAN+rVV10's energies, in HSE06's gap of 0.5 eV, has no level in the gap.", "At a charge of 0, it has 2 Zn at 2.49 Å and 2 Sn at 2.66 Å, where Sb had 2 Zn at 2.63 Å and 2 Sn at 2.81 Å.", "The remaining notes are on the crystal's structure and ground state.", "In r²SCAN+rVV10, a gap as narrow as this crystal's is often half the real one, or less."], "on_the_method": {"known_error": "This sort of defect wasn't checked systematically, but donors' levels deeper than 0.1 eV were 0.4 eV from measured ones on average, and anion vacancies' 0.2 eV."}}, "run_times": {"this_property": ["Our DFT code, r²SCAN DFPT permittivity and Born charges with their ground state (8 atoms, 180 k-points, 891-point k-mesh for the density and further k-points of its own for the field's response): 3.6 min on 16 vCPUs (AMD EPYC).", "Our DFT code, RPA@r²SCAN dielectric matrix at one q-point with its ground state (8 atoms, 4 k-points, 930 empty bands, 150 eV screening cutoff): 33 s on 16 vCPUs (AMD EPYC).", "Our DFT code, DD-RSH-CAM single point (8 atoms, 75 k-points): 2.1 min on 16 vCPUs (AMD EPYC).", "Our DFT code, DD-RSH-CAM's screened stand-in single point with band energies, 2 runs (8 atoms, 75 k-points): 2.6 min (bands at 3 k-points) and 3.6 min (bands at 5 k-points) on 16 vCPUs (AMD EPYC).", "Our DFT code, r²SCAN single point, 2 runs (8 atoms): 11 s (45 k-points) and 29 s (180 k-points) on 4 vCPUs (AMD EPYC).", "Our DFT code, r²SCAN single point with band energies (8 atoms, 5×5×5 k-mesh, bands at 194 k-points): 17 s on 16 vCPUs (AMD EPYC).", "Our DFT code, r²SCAN single point with band energies, 2 runs (8 atoms, 5×5×5 k-mesh): 19 s (bands at 5 k-points) and 26 s (bands at 20 k-points) on 4 vCPUs (AMD EPYC).", "Our DFT code, HSE06 single point with band energies, 2 runs (8 atoms, 75 k-points): 2.2 min (bands at 3 k-points) and 3.0 min (bands at 5 k-points) on 16 vCPUs (AMD EPYC).", "Our DFT code, r²SCAN single point with band energies (8 atoms, 75 k-points, bands at 4 k-points): 13 s on 4 vCPUs (AMD EPYC).", "Our DFT code, r²SCAN DFPT permittivity and Born charges with their ground state (8 atoms, 36 k-points): 1.9 min on 16 vCPUs (AMD EPYC).", "Our DFT code, r²SCAN DFPT Γ-point phonons with their ground state (8 atoms, 36 k-points): 28 s on 16 vCPUs (AMD EPYC).", "pydefect, finite-size charge corrections, 11 runs: 2 to 3 s each on 4 vCPUs (AMD EPYC), summing to 23 s.", "Its runs, timed or not, include those on the perfect crystal, and the semilocal search for the defect's structures."]}}